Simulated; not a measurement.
{"formula": "C4H8CuF2N2O2", "space_group": "P2_1/c", "property": "Bader charges", "method": {"name": "r²SCAN+rVV10, with Bader's analysis of the density", "program": "our DFT code", "known_error": "In our tests on over 100 crystals, our DFT code's and VASP's mean charges of an element differed by 0.01 e in the median, and by about 0.3 e at most, in perchlorates, where our DFT code's match a calculation with all the electrons."}, "notes": ["Sites are numbered by element in the order of the structure's list, and are given only where an element's atoms differ by 0.05 e or more.", "A Bader charge is not an oxidation state: in a salt it's usually smaller, and in an alloy it also counts how the atoms share the space.", "Our own script averages the atoms' charges, and gives any maximum of the density on a bond between two like atoms of a non-metal or metalloid to those atoms.", "The remaining notes are on the crystal's structure and ground state.", "r²SCAN binds monovalent Cu in oxides too weakly against divalent Cu and the metal, by about 0.1 eV for each Cu atom in our test against measurement. So it makes Cu₂O unstable against CuO and Cu, though the real one is stable.", "Without a U, the gap in r²SCAN+rVV10 of a compound with moments on an open d shell can be several times too narrow.", "r²SCAN+rVV10 can choose the wrong magnetic order, or give one to a crystal that really has none."], "caution": "The crystal's structure or ground state is in some doubt; see the notes after the results.", "values": {"mean_charges_e": {"N": -1.29, "H": 0.38, "Cu": 1.33, "C": 0.55, "O": -1.24, "F": -0.77}, "charges_of_unlike_sites_e": {"H1": 0.66, "H2": 0.65, "H3": 0.12, "H4": 0.1}, "mean_basin_volumes_Å3": {"N": 13.9, "H": 3.7, "Cu": 9.2, "C": 10.4, "O": 16.1, "F": 14.9}}, "structure": {"cell": {"a": 7.511, "b": 7.39, "c": 6.753, "beta": 114.87}, "sites": [["N", "4e", 0.3212, 0.0335, 1.0089], ["H", "4e", 0.0483, 0.1152, 0.3652], ["H", "4e", 0.1051, 0.5908, 0.89], ["H", "4e", 0.2496, 0.1807, 0.7247], ["H", "4e", 0.4274, 0.6195, 0.7913], ["Cu", "2a", 0, 0, 0], ["C", "4e", 0.3614, 0.0993, 0.8481], ["C", "4e", 0.4601, 0.5659, 0.6607], ["O", "4e", 0.1173, 0.0219, 0.3172], ["F", "4e", 0.0594, 0.7426, 0.034]], "relaxed_in": "r²SCAN+rVV10", "starting_structure": "a measured one from the Crystallography Open Database"}, "ground_state": {"method": "r²SCAN+rVV10", "program": "our DFT code", "energy_above_hull_meV_per_atom": 206, "magnetic_order": "antiferromagnetic"}, "notes_on_the_results": {"notes": ["The remaining notes are on the crystal's structure and ground state.", "Its volume ends 8% smaller than in the measured structure from which it began. The calculation leaves out thermal and zero-point expansion.", "Started from a learned potential's guess instead, DFT relaxes the crystal into another form, with space group P2_1/c and 8.69 Å³ per atom, which is 6 meV per atom lower, and which the energy above the hull doesn't count."]}, "run_times": {"this_property": ["Our DFT code, r²SCAN+rVV10 single point with Bader charges (38 atoms, 120 k-points, spin-polarised): 70 s on 16 vCPUs (AMD EPYC)."]}}